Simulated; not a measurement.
{"pair": "Zr–Ag", "atomic_numbers": [40, 47], "series": ["Short-range repulsion between Zr and another atom", "Short-range repulsion between Ag and another atom"], "about": "The energy of two neutral atoms as they're pushed together, over that of the separate atoms in the same method. It sets how an ion scatters and slows in plasma etching, sputtering and implantation. Each value is that of the lowest electronic state found with the nuclei at rest. A real collision can be too fast to stay in that state, and can eject electrons, and in a solid the neighbours change the last few eV.", "method": "All-electron calculations in PySCF, spin-unrestricted, with scalar relativity (spin-free X2C), Gaussian nuclei, density fitting and no spin–orbit coupling. The basis is Dyall's uncontracted all-electron triple-zeta one, to which we added even-tempered diffuse functions, and d and f functions in its gaps. It has no counterpoise correction. Of the functionals, r²SCAN is the main one, and only ωB97M-V has a term for dispersion.", "search": "At each distance r²SCAN searched the spins and the numbers of filled σ, π, δ and φ orbitals, in the like double-zeta basis, with real orbitals and the symmetry C2v. It moved one electron at a time, tried the neighbouring distances' configurations and orbitals, and tried opposite spins on the two atoms. The other methods ranked up to twelve of its configurations within 2 eV of its lowest, in that basis. Its own lowest few and each of theirs were then run in the triple-zeta basis, where each method gives its lowest. They all start from r²SCAN's orbitals, so they can miss a state that it puts higher or lacks, as where Hartree–Fock would part the two spins further, or slide into another of the same symmetry. No solution's stability was tested, so one may be a saddle point, and too high. For each free atom, up to eight within 2 eV were run in every method. A d-block atom was also run from every high-spin filling of its s and d orbitals, and of their hybrids. Under about 100 eV, Hartree–Fock then made a like search of its own for the pair, and gives the lower of its two results. MP2 and CCSD(T) weren't run on that search's states.", "correlated_methods": "CCSD(T) is unrestricted MP2 in the triple-zeta basis, plus the difference between CCSD(T) and MP2 in the double-zeta one, without its highest empty orbitals. For the pair it's the lowest over the configurations that are lowest in r²SCAN, ωB97M-V or MP2. A run with an amplitude over 0.6 has broken down, and isn't counted, for the pair or for an atom. CCSD(T) also needs the same Hartree–Fock determinant in both bases. So under 100 eV it isn't given where a jump in the difference between their MP2 correlation energies suggests otherwise, as at about 0.2% of points. MP2 and CCSD(T) correlate the outer 31 of the 87 electrons, and are given only at distances where a gap still lies between those and the rest. In MP2 tests of four heavy pairs that freeze shallow shells, that raised the repulsion by up to 4% at 20 to 110 eV, and by up to 16% at a few eV.", "formulas": "ZBL, Kr–C and Molière aren't calculations of this pair. They're the general screened Coulomb formulas that simulators of sputtering and implantation use, with the last two on Firsov's screening length, as in SDTrimSP's manual (Mutzke et al., report IPP 2019-02).", "numerical_checks": "A sample of 89 pairs was searched again, about twice as widely. Atoms with open d shells are the hardest to search, and there is one such atom in 39 of those pairs, and two in 14. Of the sample's 1845 distances, the second search was over 0.05 eV lower at 5 (at worst by 0.08 eV, for Mg–La at 2.2 Å, or 4% of its energy of 2.11 eV), and the first at 4 (at worst by 0.12 eV, for Br–Zr at 2 Å, or 7.1% of its energy of -1.67 eV). At 24 test geometries of 12 pairs, a much finer grid, exact integrals on the same density, and dropping fewer nearly dependent functions each moved r²SCAN's repulsion by at most 0.004 eV, and at most 0.7%.", "lab_check": "This sort of pair hasn't been checked against measurements, which we have only for pairs of noble gases. Pairs of noble gases missed our check against 26 curves of 14 pairs, which were fitted to the scattering of fast beams between 1954 and 1974, and mostly come from one review (Leonas, Sov. Phys. Usp. 15, 266 (1973)). At the middles of those curves, from 0.4 to 78 eV, r²SCAN's closest approach is off by a mean 5.4% (the mark was 5%, the signed mean is +3.7% and the worst 13%), CCSD(T)'s by 5.4% and the ZBL formula's by 9.7%. In its changes between pairs, of a mean 0.61 Å, r²SCAN is off by 21% (the mark was a third), with the right sign in 219 of the 222 over 0.1 Å.", "doubts": ["CCSD(T) puts the free Zr atom's configuration that is lowest in r²SCAN 0.7 eV over another. So the two methods' curves end in unlike atoms, and r²SCAN's last few eV are less sure, as are the formulas' errors against them."], "free_atoms_in_r²SCAN": {"Zr": {"spin": 4, "highest_filled_level_eV": -3.19, "spin_in_other_methods": {"LDA": 2, "ωB97M-V": 2, "Hartree–Fock": 2, "MP2": 2, "CCSD(T)": 2}}, "Ag": {"spin": 1, "highest_filled_level_eV": -4.94}}, "energies_eV": [{"distance_Å": 0.3, "r²SCAN": 11075.2, "LDA": 11047.7, "PBE0": 11068.1, "ωB97M-V": 11074.5, "Hartree–Fock": 11087.6, "ZBL": 11383.5, "Kr–C": 10807.9, "Molière": 11494.9}, {"distance_Å": 0.35, "r²SCAN": 7591.0, "LDA": 7568.0, "PBE0": 7585.8, "ωB97M-V": 7591.2, "Hartree–Fock": 7604.6, "ZBL": 7618.4, "Kr–C": 7222.0, "Molière": 8038.0}, {"distance_Å": 0.4, "r²SCAN": 5297.9, "LDA": 5279.0, "PBE0": 5293.8, "ωB97M-V": 5297.7, "Hartree–Fock": 5309.4, "MP2": 5304.8, "CCSD(T)": 5305.9, "ZBL": 5277.6, "Kr–C": 4983.3, "Molière": 5795.8}, {"distance_Å": 0.45, "r²SCAN": 3737.4, "LDA": 3722.0, "PBE0": 3734.4, "ωB97M-V": 3737.3, "Hartree–Fock": 3747.2, "MP2": 3741.0, "CCSD(T)": 3742.2, "ZBL": 3758.3, "Kr–C": 3529.0, "Molière": 4271.2}, {"distance_Å": 0.5, "r²SCAN": 2724.1, "LDA": 2711.7, "PBE0": 2721.8, "ωB97M-V": 2724.3, "Hartree–Fock": 2731.2, "MP2": 2726.6, "CCSD(T)": 2727.7, "ZBL": 2737.0, "Kr–C": 2553.4, "Molière": 3198.6}, {"distance_Å": 0.6, "r²SCAN": 1557.5, "LDA": 1548.7, "PBE0": 1556.1, "ωB97M-V": 1558.3, "Hartree–Fock": 1563.9, "MP2": 1559.8, "CCSD(T)": 1560.7, "ZBL": 1529.7, "Kr–C": 1407.7, "Molière": 1855.7}, {"distance_Å": 0.7, "r²SCAN": 929.5, "LDA": 922.4, "PBE0": 928.3, "ωB97M-V": 930.1, "Hartree–Fock": 935.1, "MP2": 931.4, "CCSD(T)": 932.2, "ZBL": 901.0, "Kr–C": 818.2, "Molière": 1110.9}, {"distance_Å": 0.8, "r²SCAN": 551.1, "LDA": 545.6, "PBE0": 550.1, "ωB97M-V": 551.6, "Hartree–Fock": 555.3, "MP2": 551.8, "CCSD(T)": 552.8, "ZBL": 551.9, "Kr–C": 494.3, "Molière": 679.6}, {"distance_Å": 0.9, "r²SCAN": 329.0, "LDA": 325.0, "PBE0": 328.4, "ωB97M-V": 329.5, "Hartree–Fock": 332.3, "MP2": 329.3, "CCSD(T)": 330.1, "ZBL": 348.5, "Kr–C": 307.3, "Molière": 422.5}, {"distance_Å": 1.0, "r²SCAN": 201.8, "LDA": 198.6, "PBE0": 201.4, "ωB97M-V": 202.3, "Hartree–Fock": 204.6, "MP2": 201.7, "CCSD(T)": 202.6, "ZBL": 225.8, "Kr–C": 195.1, "Molière": 266.0}, {"distance_Å": 1.1, "r²SCAN": 127.0, "LDA": 124.3, "PBE0": 126.7, "ωB97M-V": 127.4, "Hartree–Fock": 129.7, "MP2": 126.7, "CCSD(T)": 127.6, "ZBL": 149.5, "Kr–C": 125.9, "Molière": 169.2}, {"distance_Å": 1.2, "r²SCAN": 81.36, "LDA": 78.92, "PBE0": 81.22, "ωB97M-V": 81.81, "Hartree–Fock": 84.2, "MP2": 80.91, "CCSD(T)": 81.89, "ZBL": 101.0, "Kr–C": 82.26, "Molière": 108.5}, {"distance_Å": 1.3, "r²SCAN": 52.66, "LDA": 50.27, "PBE0": 52.58, "ωB97M-V": 53.12, "Hartree–Fock": 55.53, "MP2": 51.84, "CCSD(T)": 53.1, "ZBL": 69.44, "Kr–C": 54.26, "Molière": 70.05}, {"distance_Å": 1.4, "r²SCAN": 34.1, "LDA": 31.85, "PBE0": 34.08, "ωB97M-V": 34.61, "Hartree–Fock": 37.08, "MP2": 33.52, "CCSD(T)": 34.66, "ZBL": 48.53, "Kr–C": 36.06, "Molière": 45.51}, {"distance_Å": 1.5, "r²SCAN": 22.06, "LDA": 19.96, "PBE0": 22.09, "ωB97M-V": 22.61, "Hartree–Fock": 25.16, "MP2": 21.45, "CCSD(T)": 22.6, "ZBL": 34.43, "Kr–C": 24.12, "Molière": 29.71}, {"distance_Å": 1.6, "r²SCAN": 14.15, "LDA": 12.19, "PBE0": 14.24, "ωB97M-V": 14.78, "Hartree–Fock": 17.32, "MP2": 13.6, "CCSD(T)": 14.57, "ZBL": 24.76, "Kr–C": 16.21, "Molière": 19.49}, {"distance_Å": 1.8, "r²SCAN": 5.397, "LDA": 3.783, "PBE0": 5.669, "ωB97M-V": 6.127, "Hartree–Fock": 8.524, "MP2": 5.102, "CCSD(T)": 5.899, "ZBL": 13.26, "Kr–C": 7.422, "Molière": 8.477}, {"distance_Å": 2.0, "r²SCAN": 1.361, "LDA": 0.015, "PBE0": 1.634, "ωB97M-V": 2.079, "Hartree–Fock": 4.064, "MP2": 1.29, "CCSD(T)": 1.859, "ZBL": 7.392, "Kr–C": 3.443, "Molière": 3.734}, {"distance_Å": 2.2, "r²SCAN": -0.521, "LDA": -1.649, "PBE0": -0.299, "ωB97M-V": 0.088, "Hartree–Fock": 1.746, "MP2": -0.521, "CCSD(T)": -0.088, "ZBL": 4.247, "Kr–C": 1.614, "Molière": 1.661}, {"distance_Å": 2.4, "r²SCAN": -1.357, "LDA": -2.304, "PBE0": -1.195, "ωB97M-V": -0.872, "Hartree–Fock": 0.5, "MP2": -1.357, "CCSD(T)": -0.985, "ZBL": 2.498, "Kr–C": 0.763, "Molière": 0.745}], "closest_approach": {"about": "The turning point of a head-on collision with that energy in the centre-of-mass frame, by interpolating each method's energies.", "values": [{"energy_eV": 1, "distance_Å": {"r²SCAN": 2.028, "LDA": 1.93, "PBE0": 2.051, "ωB97M-V": 2.09, "Hartree–Fock": 2.298, "MP2": 2.024, "CCSD(T)": 2.071, "ZBL": 2.761, "Kr–C": 2.327, "Molière": 2.326}, "formulas'_errors_in_%_of_r²SCAN's_distance": {"ZBL": 36.1, "Kr–C": 14.7, "Molière": 14.7}, "of_the_methods_but_Hartree–Fock": {"spread_in_%_of_r²SCAN's_distance": 7.9, "against_ZBL": "all stop the atoms closer together"}}, {"energy_eV": 3, "distance_Å": {"r²SCAN": 1.9, "LDA": 1.831, "PBE0": 1.915, "ωB97M-V": 1.94, "Hartree–Fock": 2.077, "MP2": 1.891, "CCSD(T)": 1.927, "ZBL": 2.33, "Kr–C": 2.036, "Molière": 2.054}, "formulas'_errors_in_%_of_r²SCAN's_distance": {"ZBL": 22.7, "Kr–C": 7.2, "Molière": 8.1}, "of_the_methods_but_Hartree–Fock": {"spread_in_%_of_r²SCAN's_distance": 5.8, "against_ZBL": "all stop the atoms closer together"}}, {"energy_eV": 10, "distance_Å": {"r²SCAN": 1.676, "LDA": 1.638, "PBE0": 1.68, "ωB97M-V": 1.691, "Hartree–Fock": 1.755, "MP2": 1.666, "CCSD(T)": 1.686, "ZBL": 1.895, "Kr–C": 1.723, "Molière": 1.76}, "formulas'_errors_in_%_of_r²SCAN's_distance": {"ZBL": 13.1, "Kr–C": 2.8, "Molière": 5.0}, "of_the_methods_but_Hartree–Fock": {"spread_in_%_of_r²SCAN's_distance": 3.1, "against_ZBL": "all stop the atoms closer together"}}, {"energy_eV": 30, "distance_Å": {"r²SCAN": 1.429, "LDA": 1.413, "PBE0": 1.429, "ωB97M-V": 1.434, "Hartree–Fock": 1.454, "MP2": 1.425, "CCSD(T)": 1.434, "ZBL": 1.541, "Kr–C": 1.446, "Molière": 1.498}, "formulas'_errors_in_%_of_r²SCAN's_distance": {"ZBL": 7.8, "Kr–C": 1.1, "Molière": 4.8}, "of_the_methods_but_Hartree–Fock": {"spread_in_%_of_r²SCAN's_distance": 1.5, "against_ZBL": "all stop the atoms closer together"}}, {"energy_eV": 100, "distance_Å": {"r²SCAN": 1.153, "LDA": 1.148, "PBE0": 1.153, "ωB97M-V": 1.154, "Hartree–Fock": 1.16, "MP2": 1.152, "CCSD(T)": 1.155, "ZBL": 1.203, "Kr–C": 1.154, "Molière": 1.219}, "formulas'_errors_in_%_of_r²SCAN's_distance": {"ZBL": 4.3, "Kr–C": 0.0, "Molière": 5.7}, "of_the_methods_but_Hartree–Fock": {"spread_in_%_of_r²SCAN's_distance": 0.6, "against_ZBL": "all stop the atoms closer together"}}, {"energy_eV": 300, "distance_Å": {"r²SCAN": 0.919, "LDA": 0.916, "PBE0": 0.918, "ωB97M-V": 0.919, "Hartree–Fock": 0.921, "MP2": 0.919, "CCSD(T)": 0.919, "ZBL": 0.934, "Kr–C": 0.905, "Molière": 0.974}, "formulas'_errors_in_%_of_r²SCAN's_distance": {"ZBL": 1.7, "Kr–C": -1.4, "Molière": 6.0}, "of_the_methods_but_Hartree–Fock": {"spread_in_%_of_r²SCAN's_distance": 0.4, "against_ZBL": "all stop the atoms closer together"}}, {"energy_eV": 1000, "distance_Å": {"r²SCAN": 0.686, "LDA": 0.684, "PBE0": 0.686, "ωB97M-V": 0.686, "Hartree–Fock": 0.687, "MP2": 0.686, "CCSD(T)": 0.686, "ZBL": 0.68, "Kr–C": 0.662, "Molière": 0.721}, "formulas'_errors_in_%_of_r²SCAN's_distance": {"ZBL": -0.9, "Kr–C": -3.5, "Molière": 5.1}, "of_the_methods_but_Hartree–Fock": {"spread_in_%_of_r²SCAN's_distance": 0.3, "against_ZBL": "all stop the atoms farther apart"}}, {"energy_eV": 3000, "distance_Å": {"r²SCAN": 0.4843, "LDA": 0.4836, "PBE0": 0.4841, "ωB97M-V": 0.4843, "Hartree–Fock": 0.4847, "MP2": 0.4844, "CCSD(T)": 0.4845, "ZBL": 0.4852, "Kr–C": 0.4747, "Molière": 0.511}, "formulas'_errors_in_%_of_r²SCAN's_distance": {"ZBL": 0.2, "Kr–C": -2.0, "Molière": 5.6}, "of_the_methods_but_Hartree–Fock": {"spread_in_%_of_r²SCAN's_distance": 0.2, "against_ZBL": "all stop the atoms closer together"}}]}, "momentum_transfer_cross_section": {"about": "The classical scattering integral of 1 − cos θ over the impact area, at that energy in the centre-of-mass frame, by our own quadrature. A calculated curve counts only where it's positive, so the pair's attraction is left out. The nuclear stopping is the energy that the moving atom loses to one at rest, integrated over the impact area, and so is that area times half its loss in a head-on collision. It's for the elements' mean masses, and leaves out electronic stopping.", "values": [{"energy_eV": 100, "area_Å²": {"r²SCAN": 4.79, "LDA": 4.74, "PBE0": 4.79, "ωB97M-V": 4.8, "MP2": 4.78, "CCSD(T)": 4.8, "ZBL": 5.27, "Kr–C": 4.8, "Molière": 5.28}, "formulas'_errors_in_%_of_r²SCAN's_area": {"ZBL": 9.9, "Kr–C": 0.1, "Molière": 10.1}, "nuclear_stopping": {"Zr on Ag": {"energy_in_the_laboratory_eV": 185, "eV_Å²": {"r²SCAN": 439.0, "ZBL": 483.0}}, "Ag on Zr": {"energy_in_the_laboratory_eV": 218, "eV_Å²": {"r²SCAN": 519.0, "ZBL": 571.0}}}}, {"energy_eV": 300, "area_Å²": {"r²SCAN": 3.09, "LDA": 3.08, "PBE0": 3.09, "ωB97M-V": 3.09, "MP2": 3.09, "CCSD(T)": 3.1, "ZBL": 3.25, "Kr–C": 3.04, "Molière": 3.47}, "formulas'_errors_in_%_of_r²SCAN's_area": {"ZBL": 5.0, "Kr–C": -1.7, "Molière": 12.2}, "nuclear_stopping": {"Zr on Ag": {"energy_in_the_laboratory_eV": 554, "eV_Å²": {"r²SCAN": 850.0, "ZBL": 893.0}}, "Ag on Zr": {"energy_in_the_laboratory_eV": 655, "eV_Å²": {"r²SCAN": 1010.0, "ZBL": 1060.0}}}}, {"energy_eV": 1000, "area_Å²": {"r²SCAN": 1.79, "LDA": 1.78, "PBE0": 1.79, "ωB97M-V": 1.79, "MP2": 1.79, "CCSD(T)": 1.79, "ZBL": 1.78, "Kr–C": 1.69, "Molière": 1.99}, "formulas'_errors_in_%_of_r²SCAN's_area": {"ZBL": -0.6, "Kr–C": -5.8, "Molière": 11.2}, "nuclear_stopping": {"Zr on Ag": {"energy_in_the_laboratory_eV": 1846, "eV_Å²": {"r²SCAN": 1640.0, "ZBL": 1630.0}}, "Ag on Zr": {"energy_in_the_laboratory_eV": 2182, "eV_Å²": {"r²SCAN": 1940.0, "ZBL": 1930.0}}}}, {"energy_eV": 3000, "area_Å²": {"r²SCAN": 0.955, "LDA": 0.953, "PBE0": 0.955, "ωB97M-V": 0.956, "MP2": 0.956, "CCSD(T)": 0.956, "ZBL": 0.946, "Kr–C": 0.903, "Molière": 1.07}, "formulas'_errors_in_%_of_r²SCAN's_area": {"ZBL": -1.0, "Kr–C": -5.5, "Molière": 11.5}, "nuclear_stopping": {"Zr on Ag": {"energy_in_the_laboratory_eV": 5537, "eV_Å²": {"r²SCAN": 2630.0, "ZBL": 2600.0}}, "Ag on Zr": {"energy_in_the_laboratory_eV": 6547, "eV_Å²": {"r²SCAN": 3110.0, "ZBL": 3070.0}}}}]}, "electronic_states": {"about": "In r²SCAN. The screening is the energy as a share of the bare nuclei's repulsion. The spin is the excess of electrons with one spin over those with the other, or 2S. Where S² is well over S(S + 1), the determinant mixes several spin states, and its spin needn't be the true ground state's. Other methods' spins are given where their lowest configuration's differs. A dipole is positive if the second atom's end is. The next configuration's energy is over the lowest's, and is given only where one that was run lies within 1 eV. It has to differ in its numbers of σ, π, δ or φ electrons, or of doubly filled orbitals.", "values": [{"distance_Å": 0.3, "screening": 0.123, "electrons": "32 σ, 39 π, 12 δ, 4 φ", "spin": 1, "S²": 0.77, "highest_filled_level_eV": -4.41, "dipole_D": 0.68, "spin_in_other_methods": {"Hartree–Fock": 3}, "next_configuration_eV": 0.2, "starts_tried": 19}, {"distance_Å": 0.35, "screening": 0.0981, "electrons": "33 σ, 38 π, 12 δ, 4 φ", "spin": 3, "S²": 3.76, "highest_filled_level_eV": -4.42, "dipole_D": -2.81, "starts_tried": 24}, {"distance_Å": 0.4, "screening": 0.0783, "electrons": "34 σ, 37 π, 12 δ, 4 φ", "spin": 3, "S²": 3.75, "highest_filled_level_eV": -3.14, "dipole_D": -0.92, "spin_in_other_methods": {"LDA": 1, "PBE0": 1, "ωB97M-V": 1, "MP2": 1, "CCSD(T)": 1}, "next_configuration_eV": 0.04, "starts_tried": 23}, {"distance_Å": 0.45, "screening": 0.0621, "electrons": "36 σ, 36 π, 12 δ, 3 φ", "spin": 1, "S²": 1.08, "highest_filled_level_eV": -3.37, "dipole_D": -2.12, "spin_in_other_methods": {"PBE0": 3, "ωB97M-V": 3, "Hartree–Fock": 3, "MP2": 3, "CCSD(T)": 3}, "next_configuration_eV": 0.08, "starts_tried": 24}, {"distance_Å": 0.5, "screening": 0.0503, "electrons": "36 σ, 36 π, 14 δ, 1 φ", "spin": 3, "S²": 3.77, "highest_filled_level_eV": -3.74, "dipole_D": -2.2, "spin_in_other_methods": {"Hartree–Fock": 5, "MP2": 5, "CCSD(T)": 5}, "next_configuration_eV": 0.27, "starts_tried": 26}, {"distance_Å": 0.6, "screening": 0.0345, "electrons": "35 σ, 38 π, 14 δ", "spin": 5, "S²": 8.75, "highest_filled_level_eV": -3.22, "dipole_D": -3.24, "spin_in_other_methods": {"ωB97M-V": 3, "CCSD(T)": 3}, "next_configuration_eV": 0.37, "starts_tried": 21}, {"distance_Å": 0.7, "screening": 0.024, "electrons": "36 σ, 38 π, 13 δ", "spin": 3, "S²": 3.79, "highest_filled_level_eV": -3.88, "dipole_D": -4.92, "next_configuration_eV": 0.79, "starts_tried": 20}, {"distance_Å": 0.8, "screening": 0.0163, "electrons": "36 σ, 38 π, 13 δ", "spin": 3, "S²": 3.79, "highest_filled_level_eV": -3.15, "dipole_D": -4.48, "next_configuration_eV": 0.45, "starts_tried": 19}, {"distance_Å": 0.9, "screening": 0.0109, "electrons": "36 σ, 38 π, 13 δ", "spin": 3, "S²": 3.79, "highest_filled_level_eV": -3.24, "dipole_D": -4.76, "next_configuration_eV": 0.58, "starts_tried": 20}, {"distance_Å": 1.0, "screening": 0.00745, "electrons": "36 σ, 38 π, 13 δ", "spin": 3, "S²": 3.79, "highest_filled_level_eV": -3.64, "dipole_D": -5.23, "next_configuration_eV": 0.85, "starts_tried": 24}, {"distance_Å": 1.1, "screening": 0.00516, "electrons": "36 σ, 38 π, 13 δ", "spin": 3, "S²": 3.78, "highest_filled_level_eV": -3.95, "dipole_D": -5.59, "next_configuration_eV": 0.57, "starts_tried": 28}, {"distance_Å": 1.2, "screening": 0.00361, "electrons": "36 σ, 38 π, 13 δ", "spin": 3, "S²": 3.78, "highest_filled_level_eV": -3.86, "dipole_D": -5.76, "next_configuration_eV": 0.27, "starts_tried": 27}, {"distance_Å": 1.3, "screening": 0.00253, "electrons": "36 σ, 38 π, 13 δ", "spin": 3, "S²": 3.77, "highest_filled_level_eV": -3.75, "dipole_D": -5.75, "spin_in_other_methods": {"Hartree–Fock": 5}, "next_configuration_eV": 0.02, "starts_tried": 28}, {"distance_Å": 1.4, "screening": 0.00176, "electrons": "36 σ, 37 π, 14 δ", "spin": 3, "S²": 3.77, "highest_filled_level_eV": -3.61, "dipole_D": -3.67, "next_configuration_eV": 0.13, "starts_tried": 23}, {"distance_Å": 1.5, "screening": 0.00122, "electrons": "37 σ, 37 π, 13 δ", "spin": 3, "S²": 3.77, "highest_filled_level_eV": -3.54, "dipole_D": -3.57, "next_configuration_eV": 0.0, "starts_tried": 21}, {"distance_Å": 1.6, "screening": 0.000836, "electrons": "37 σ, 36 π, 14 δ", "spin": 3, "S²": 3.76, "highest_filled_level_eV": -3.46, "dipole_D": -1.18, "next_configuration_eV": 0.03, "starts_tried": 21}, {"distance_Å": 1.8, "screening": 0.000359, "electrons": "37 σ, 37 π, 13 δ", "spin": 3, "S²": 3.76, "highest_filled_level_eV": -3.6, "dipole_D": -2.31, "next_configuration_eV": 0.12, "starts_tried": 27}, {"distance_Å": 2.0, "screening": 0.000101, "electrons": "37 σ, 37 π, 13 δ", "spin": 3, "S²": 3.76, "highest_filled_level_eV": -3.6, "dipole_D": -2.0, "next_configuration_eV": 0.24, "starts_tried": 25}, {"distance_Å": 2.2, "screening": -4.24e-05, "electrons": "37 σ, 37 π, 13 δ", "spin": 3, "S²": 3.77, "highest_filled_level_eV": -3.6, "dipole_D": -1.88, "next_configuration_eV": 0.28, "starts_tried": 25}, {"distance_Å": 2.4, "screening": -0.00012, "electrons": "37 σ, 37 π, 13 δ", "spin": 3, "S²": 3.77, "highest_filled_level_eV": -3.63, "dipole_D": -1.89, "next_configuration_eV": 0.28, "starts_tried": 25}]}, "convergence_with_the_basis": [{"distance_Å": 0.5, "r²SCAN_eV": {"double_zeta": 2742.3, "triple_zeta": 2724.1, "quadruple_zeta": 2716.2}, "triple_over_quadruple_in_%": 0.3}, {"distance_Å": 0.9, "r²SCAN_eV": {"double_zeta": 331.8, "triple_zeta": 329.0, "quadruple_zeta": 327.8}, "triple_over_quadruple_in_%": 0.4}, {"distance_Å": 1.4, "r²SCAN_eV": {"double_zeta": 34.51, "triple_zeta": 34.1, "quadruple_zeta": 33.84}, "triple_over_quadruple_in_%": 0.8}, {"distance_Å": 1.8, "r²SCAN_eV": {"double_zeta": 5.459, "triple_zeta": 5.397, "quadruple_zeta": 5.347}, "triple_over_quadruple_in_%": 0.9}], "against_VASP": {"about": "How close VASP's PAW files can come. These are other runs than those above: r²SCAN without spin and with Fermi smearing of 0.3 eV, for the pair and its atoms, so that both codes treat spin and occupations alike. The values are free energies. VASP had its PBE-made files, a cubic box of 11 Å and the stated cutoff. Its error is against PySCF with all electrons, and includes those of its frozen cores, its overlapping spheres, its cutoff and its box, and that of PySCF's basis. The box's reached 3.5% in tests with Cs, at 3 eV. VASP's error is given as a percentage only where the all-electron repulsion is over 3 eV. A null is a run that didn't converge or finish, as VASP's may not where its spheres overlap far.", "values": [{"distance_Å": 1.0, "all_electrons_eV": 201.2, "VASP_eV": {"Zr_sv and Ag at 400 eV": 114.1, "Zr_sv and Ag_pv at 400 eV": 190.7, "Zr_sv_GW and Ag_sv_GW at 900 eV": 218.1}, "error_in_%": {"Zr_sv and Ag at 400 eV": -43.3, "Zr_sv and Ag_pv at 400 eV": -5.2, "Zr_sv_GW and Ag_sv_GW at 900 eV": 8.4}}, {"distance_Å": 1.1, "all_electrons_eV": 126.5, "VASP_eV": {"Zr_sv and Ag at 400 eV": 76.39, "Zr_sv and Ag_pv at 400 eV": 124.8, "Zr_sv_GW and Ag_sv_GW at 900 eV": 134.5}, "error_in_%": {"Zr_sv and Ag at 400 eV": -39.6, "Zr_sv and Ag_pv at 400 eV": -1.3, "Zr_sv_GW and Ag_sv_GW at 900 eV": 6.3}}, {"distance_Å": 1.2, "all_electrons_eV": 80.72, "VASP_eV": {"Zr_sv and Ag at 400 eV": 58.05, "Zr_sv and Ag_pv at 400 eV": 81.72, "Zr_sv_GW and Ag_sv_GW at 900 eV": 83.87}, "error_in_%": {"Zr_sv and Ag at 400 eV": -28.1, "Zr_sv and Ag_pv at 400 eV": 1.2, "Zr_sv_GW and Ag_sv_GW at 900 eV": 3.9}}, {"distance_Å": 1.3, "all_electrons_eV": 51.86, "VASP_eV": {"Zr_sv and Ag at 400 eV": 44.49, "Zr_sv and Ag_pv at 400 eV": 53.35, "Zr_sv_GW and Ag_sv_GW at 900 eV": 53.04}, "error_in_%": {"Zr_sv and Ag at 400 eV": -14.2, "Zr_sv and Ag_pv at 400 eV": 2.9, "Zr_sv_GW and Ag_sv_GW at 900 eV": 2.3}}, {"distance_Å": 1.4, "all_electrons_eV": 33.31, "VASP_eV": {"Zr_sv and Ag at 400 eV": 31.26, "Zr_sv and Ag_pv at 400 eV": 34.68, "Zr_sv_GW and Ag_sv_GW at 900 eV": 33.7}, "error_in_%": {"Zr_sv and Ag at 400 eV": -6.2, "Zr_sv and Ag_pv at 400 eV": 4.1, "Zr_sv_GW and Ag_sv_GW at 900 eV": 1.2}}, {"distance_Å": 1.5, "all_electrons_eV": 21.28, "VASP_eV": {"Zr_sv and Ag at 400 eV": 20.91, "Zr_sv and Ag_pv at 400 eV": 22.41, "Zr_sv_GW and Ag_sv_GW at 900 eV": 21.36}, "error_in_%": {"Zr_sv and Ag at 400 eV": -1.8, "Zr_sv and Ag_pv at 400 eV": 5.3, "Zr_sv_GW and Ag_sv_GW at 900 eV": 0.4}}, {"distance_Å": 1.6, "all_electrons_eV": 13.42, "VASP_eV": {"Zr_sv and Ag at 400 eV": 13.58, "Zr_sv and Ag_pv at 400 eV": 14.3, "Zr_sv_GW and Ag_sv_GW at 900 eV": 13.41}, "error_in_%": {"Zr_sv and Ag at 400 eV": 1.2, "Zr_sv and Ag_pv at 400 eV": 6.5, "Zr_sv_GW and Ag_sv_GW at 900 eV": -0.1}}, {"distance_Å": 1.8, "all_electrons_eV": 4.791, "VASP_eV": {"Zr_sv and Ag at 400 eV": 5.038, "Zr_sv and Ag_pv at 400 eV": 5.167, "Zr_sv_GW and Ag_sv_GW at 900 eV": 4.763}, "error_in_%": {"Zr_sv and Ag at 400 eV": 5.1, "Zr_sv and Ag_pv at 400 eV": 7.8, "Zr_sv_GW and Ag_sv_GW at 900 eV": -0.6}}, {"distance_Å": 2.0, "all_electrons_eV": 0.896, "VASP_eV": {"Zr_sv and Ag at 400 eV": 0.984, "Zr_sv and Ag_pv at 400 eV": 0.992, "Zr_sv_GW and Ag_sv_GW at 900 eV": 0.881}}, {"distance_Å": 2.2, "all_electrons_eV": -0.872, "VASP_eV": {"Zr_sv and Ag at 400 eV": -0.864, "Zr_sv and Ag_pv at 400 eV": -0.86, "Zr_sv_GW and Ag_sv_GW at 900 eV": -0.878}}]}, "run_times": ["a free atom's levels in PySCF, in r²SCAN and then Hartree–Fock, to choose its frozen core, 2 runs (1 atoms): 4 to 7 s each on 16 vCPUs (AMD EPYC).", "all-electron runs of a free atom in PySCF: a search of its configurations in r²SCAN, and then LDA, PBE0, ωB97M-V, Hartree–Fock, MP2 and CCSD(T), 2 runs (1 atoms): 135 to 171 s each on 16 vCPUs (AMD EPYC, Intel Xeon).", "all-electron runs of the pair at each distance in PySCF: a search of its configurations in r²SCAN, and then LDA, PBE0, ωB97M-V, Hartree–Fock, MP2 and CCSD(T) (2 atoms): 9,772 s on 32 vCPUs (AMD EPYC).", "a search of the pair's configurations, in all-electron Hartree–Fock in PySCF (2 atoms): 9,388 s on 16 vCPUs (AMD EPYC).", "all-electron runs of a free atom in PySCF, from each high-spin filling of its s and d orbitals: r²SCAN, LDA, PBE0, ωB97M-V, Hartree–Fock, MP2 and CCSD(T), 2 runs (1 atoms): 34 to 260 s each on 16 vCPUs (AMD EPYC).", "all-electron r²SCAN single points without spin in PySCF, of the pair and its atoms (2 atoms): 210 s on 16 vCPUs (AMD EPYC)."]}